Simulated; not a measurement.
{"formula": "Rb2CuCdF6", "space_group": "Cmmm", "property": "orbital make-up of the electronic states", "method": {"name": "r²SCAN+U (U = 3 eV on Cu), with Löwdin's projections of the states", "program": "our DFT code", "known_error": "In our tests on eleven compounds of Cr to Ni, VASP's U, which acts on other orbitals than our DFT code's, gave the d states 1 to 9 points more of the valence edge, in one made the lowest empty state another band's, and moved the d states' centre up by up to 0.4 eV and the anion's p down by up to 0.6 in the five where those were compared, while another choice of orbitals often changes a share by 10 to 60% of itself."}, "notes": ["Our DFT code projects the states on free atoms' orbitals, made orthogonal by Löwdin's method, and our own script averages over energy, so counts and shares are approximate.", "A shell's centre is the mean energy of the middle 80% of its filled states, over all its element's atoms, and its marks are the means around their 10% and 90% points. Its count includes its share of the bonds, so a formally empty shell has one too.", "What a shell has below the lowest energy that is counted, as in the 2s bands of N, O and F, is left out, so its count can be short.", "In our tests against measurement (in arXiv:1505.05245 and arXiv:2007.11150), r²SCAN put the d states of Zn and Cd 1.6 to 3.2 eV too high.", "Energies are from the valence-band top, and states are counted down to −12 eV, or −17 for Rb 4p and Cd 4d. A shell may have gaps between its marks, so its centre is a mean and needn't be a level. Weight in a distant band can pull a mark far out, and the centre too.", "The U lowers the filled states of the shell that it acts on and raises the empty ones, so these figures depend on its size.", "The shares of the highest filled and the lowest empty state are means over any states that are degenerate with them. Those within 0.3 eV can differ, since a flatter band nearby can outweigh that state.", "The rest of the states lies in shells that aren't named, such as most elements' outer s, or in no orbital, as between the atoms. Most metals' empty p shells aren't projected on, so their neighbours' counts and shares take in part of that weight.", "These states are calculated without spin–orbit coupling, which would split Rb 4p.", "The remaining notes are on the crystal's structure and ground state.", "In our tests on five chlorides and bromides, the gap in r²SCAN with a U was up to 1.5 eV too narrow. We have tested no fluoride, whose gap may be several eV too narrow.", "r²SCAN+U can choose the wrong magnetic order, or give one to a crystal that really has none.", "With a U, an order of the d orbitals can distort a crystal far more than it really does."], "caution": "The crystal's structure or ground state is in some doubt; see the notes after the results.", "values": {"filled_shells": {"Rb 4p": {"electrons_per_atom": 6.0, "centre_eV": -8.65, "lower_mark_eV": -8.8, "upper_mark_eV": -8.3}, "Cu 3d": {"electrons_per_atom": 9.1, "centre_eV": -3.32, "lower_mark_eV": -5.2, "upper_mark_eV": -1.2}, "Cd 4d": {"electrons_per_atom": 9.9, "centre_eV": -6.4, "lower_mark_eV": -7.3, "upper_mark_eV": -3.7}, "F 2p": {"electrons_per_atom": 5.8, "centre_eV": -3.0, "lower_mark_eV": -5.4, "upper_mark_eV": -1.7}}, "shares_within_0.3_eV_of_the_valence_band_top_percent": {"F 2p": 51, "Cu 3d": 45, "Cd 4d": 2, "the rest": 2}, "shares_within_0.3_eV_of_the_conduction_band_bottom_percent": {"Cu 3d": 79, "F 2p": 15, "the rest": 5}, "shares_of_the_highest_filled_state_percent": {"F 2p": 54, "Cu 3d": 41, "Cd 4d": 3, "the rest": 1}, "shares_of_the_lowest_empty_state_percent": {"Cu 3d": 78, "F 2p": 14, "the rest": 8}}, "structure": {"cell": {"a": 8.288, "b": 8.527, "c": 4.355}, "sites": [["Rb", "4e", 0.25, 0.25, 0], ["Cu", "2c", 0.5, 0, 0.5], ["Cd", "2d", 0, 0, 0.5], ["F", "2a", 0, 0, 0], ["F", "2b", 0.5, 0, 0], ["F", "4h", 0.2709, 0, 0.5], ["F", "4j", 0, 0.2572, 0.5]], "relaxed_in": "r²SCAN+U (U = 3 eV on Cu)", "starting_structure": "a calculated one, made by putting other elements into a structure from the Materials Project or the Crystallography Open Database and relaxing it with the learned potential PET-OMat"}, "ground_state": {"method": "r²SCAN+U", "program": "our DFT code", "energy_above_hull_meV_per_atom": 14, "magnetic_order": "antiferromagnetic"}, "notes_on_the_results": {"notes": ["The highest energy at which Rb 4p holds most of the states is −8.33 eV, and the next band begins 0.65 eV above that.", "The remaining notes are on the crystal's structure and ground state.", "The crystal's relaxation began in space group P4/mmm with 10 atoms in the primitive cell, and didn't keep that symmetry.", "The electrons with a U may settle in several states, and this is the lowest that a search found in this cell."]}, "run_times": {"this_property": ["Our DFT code, r²SCAN+U single point with density of states (20 atoms, 5×5×5 k-mesh, 10×10×10 k-mesh for the density of states, spin-polarised): 79 s on 16 vCPUs (Intel Xeon)."]}}